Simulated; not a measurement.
{"formula": "SrHgPb", "space_group": "P6_3mc", "property": "relaxed structure and formation energy", "method": {"name": "r²SCAN", "program": "our DFT code", "known_error": "On alloys and other crystals with few anions or none in our tests, it missed measured formation enthalpies by 0.05 eV per atom and volumes by 1.5% on average. Its competing phases and elements may have used one too. Put on one zero, their energies agreed within 0.13 meV per atom in nine of ten, but about one magnetic run in fifty ended in another state."}, "notes": ["A learned potential took the relaxation's first steps, and DFT finished it. No distortion of lower symmetry was looked for, except any that an order of spins or orbitals brings, so the crystal may be unstable against one.", "The hull is built from a list of measured and predicted phases of these elements, in the same method. Most of those were relaxed by a learned potential and then loosely by DFT, which in a few left the potential's cell as it was.", "Without spin–orbit coupling, which lowers free atoms of Tl, Pb, Bi and Po, the cohesive energy is too high.", "The states at the Fermi level are averaged over about 0.1 eV."], "structure": {"cell": {"a": 5.047, "c": 8.3}, "sites": [["Sr", "2a", 0, 0, 0], ["Hg", "2b", "1/3", "2/3", 0.1933], ["Pb", "2b", "1/3", "2/3", 0.7864]], "relaxed_in": "r²SCAN", "before_relaxation": {"source": "a calculated one from the Materials Project", "space_group": "P6_3mc", "cell": {"a": 5.056, "c": 8.304}, "sites": [["Sr", "2a", 0, 0, 0], ["Hg", "2b", "1/3", "2/3", 0.1919], ["Pb", "2b", "1/3", "2/3", 0.7863]]}}, "values": {"formation_energy_eV_per_atom": -0.59, "energy_above_hull_meV_per_atom": 0, "cohesive_energy_eV_per_atom": 2.28, "band_gap_eV": 0.0, "states_at_fermi_level_per_eV_per_atom": 0.12, "unenhanced_sommerfeld_coefficient_mJ_per_K2_per_mol_of_atoms": 0.29, "density_g_per_cm3": 8.99, "volume_Å3_per_atom": 30.52, "magnetic_order": "none", "formation_energy_with_spin_orbit_eV_per_atom": -0.637, "band_gap_with_spin_orbit_eV": 0.0, "states_at_fermi_level_with_spin_orbit_per_eV_per_atom": 0.15, "dimensions_of_bonding": 3, "is_polar": true, "nearest_neighbours_Å": {"Hg–Pb": 3.01, "Sr–Hg": 3.33}, "neighbours": {"Sr": "6 Hg (3 at 3.33 and 3 at 3.87 Å), 6 Pb (3 at 3.41 and 3 at 3.76 Å) and 2 Sr at 4.15 Å", "Hg": "4 Pb (3 at 3.01 and 1 at 3.38 Å) and 6 Sr (3 at 3.33 and 3 at 3.87 Å)", "Pb": "4 Hg (3 at 3.01 and 1 at 3.38 Å) and 6 Sr (3 at 3.41 and 3 at 3.76 Å)"}, "lowest_mixture_of_other_formulas": [{"formula": "SrHg2", "space_group": "P6/mmm", "share_of_atoms": 0.5, "formation_energy_eV_per_atom": -0.559, "structure_is_from": "the Materials Project"}, {"formula": "SrPb3", "space_group": "R3m", "share_of_atoms": 0.333, "formation_energy_eV_per_atom": -0.454, "structure_is_by_analogy": true}, {"formula": "SrPb", "space_group": "Cmcm", "share_of_atoms": 0.167, "formation_energy_eV_per_atom": -0.723, "structure_is_from": "the Materials Project"}], "energy_above_that_mixture_meV_per_atom": -39}, "notes_on_the_results": {"notes": ["The values with spin–orbit coupling rest on a further run, with no atom moved. All the others leave it out. In our tests on six compounds, our DFT code and VASP differed by 0.01 eV per atom on average in the coupling's effect on the formation energy. The coupling's change in the states at the Fermi level is only rough, above all near a band's edge, since its tetrahedra aren't corrected for the bands' curvature.", "The formation energy is relative to fcc Sr (ferromagnetic in r²SCAN, unlike the real metal; the moments lower it by about 8 meV per atom), solid Hg and fcc Pb.", "Learned potentials relaxed some other structures of this formula and put them higher, and DFT didn't calculate them, so one may still be lower. The nearest are in space groups C2/m and P6_3/mmc, and are estimated to lie about 30 and 50 meV per atom higher.", "The relaxed crystal is itself among the listed phases, one from the Materials Project, and the Materials Project or the COD lists a sample in its space group.", "No lower state came from starting with parallel spins.", "Its electrons could fill whole bands, but these overlap the next by at least 0.84 eV."]}, "run_times": {"relaxation_and_ground_state": ["Our DFT code, r²SCAN single point, 5 runs (6 atoms): from 8 s (245 k-points, light settings) to 60 s (600 k-points) on 4 vCPUs (AMD EPYC), summing to 1.7 min.", "Our DFT code, r²SCAN relaxation (6 atoms, 320 k-points, 5 steps): 16 s on 4 vCPUs (AMD EPYC).", "Our DFT code, r²SCAN single point with band energies (6 atoms, 320 k-points, bands at 125 k-points): 70 s on 4 vCPUs (AMD EPYC).", "Our DFT code, r²SCAN single point with density of states (6 atoms, 144 k-points, 1,152-point k-mesh for the density of states): 18 s on 4 vCPUs (AMD EPYC).", "Our DFT code, r²SCAN+SOC single point with density of states (6 atoms, 144 k-points, 1,152-point k-mesh for the density of states): 20 s on 16 vCPUs (AMD EPYC).", "Together these used 19 vCPU-minutes."]}}